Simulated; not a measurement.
{"formula": "ZnS", "space_group": "P6_3mc", "property": "point defect", "of": {"defect": "S vacancy", "site": ["S", "2b", "1/3", "2/3", 0.4375]}, "method": {"name": "HSE06 supercell at one k-point, with the atoms relaxed from where r²SCAN left them after a search in PBEsol, and corrected for its size, with r²SCAN's changes of energy in a larger supercell of 112 atoms", "program": "VASP 6.6.1, with our DFT code for the band gap and the permittivities, and pydefect 0.10.1 for the correction", "known_error": "Seven anion vacancies' levels were 0.5 eV from measured ones on average; those tests had no larger supercell and no relaxation in the hybrid."}, "notes": ["An element's sites are numbered in the order in which the structure lists them.", "The remaining notes are on the crystal's structure and ground state.", "The gap in r²SCAN is typically 20 to 30% too narrow, by our tests."], "caution": "Some of these results are doubtful; see the notes after them.", "values": {"host_band_gap_eV": 3.4, "stable_charges": [2, 0, -1, -2], "transition_levels": [{"charges": "+2/0", "above_valence_band_eV": 1.58, "below_conduction_band_eV": 1.82}, {"charges": "0/-1", "above_valence_band_eV": 3.15, "below_conduction_band_eV": 0.26}, {"charges": "-1/-2", "above_valence_band_eV": 3.19, "below_conduction_band_eV": 0.22}]}, "structure": {"cell": {"a": 3.809, "c": 12.466}, "sites": [["Zn", "2a", 0, 0, 0], ["Zn", "2b", "1/3", "2/3", 0.2499], ["S", "2a", 0, 0, 0.1871], ["S", "2b", "1/3", "2/3", 0.4375]], "relaxed_in": "r²SCAN", "starting_structure": "a measured one from the Crystallography Open Database"}, "ground_state": {"method": "r²SCAN", "program": "our DFT code", "energy_above_hull_meV_per_atom": 0, "magnetic_order": "none"}, "notes_on_the_results": {"notes": ["Charges from +2 to −2 were calculated, in a supercell of 56 atoms whose images lie 10.1 Å apart. There, at one mean-value k-point, away from Γ, VASP relaxed 26 defect structures with PBEsol, and then, with r²SCAN, the best at each charge that the defect held. A relaxation stops, often at its first step in the second functional, once it is predicted to gain under 4 meV more in the first or 8 meV in the second, and that gain is counted. One that runs out of steps may have up to 50 meV left. The size correction (after Kumagai and Oba) uses a static permittivity of 8.4 to 8.6 by axis. Each of two sites of S had its own search through the charges. The numbers here are for the site S2, on which the defect costs least in r²SCAN, to within 0.1 eV, in mid-gap.", "VASP then relaxed the perfect cell and five of the defect's structures in HSE06, on the same lattice. The perfect cell's atoms moved by up to 0.01 Å, which gained 0.00 eV, and the defect's structures were given the same moves beforehand. The valence-band top is the perfect cell's highest level, moved by r²SCAN's step from its k-point to the true top, and the gap of 3.4 eV is HSE06's by our DFT code.", "With r²SCAN, VASP also relaxed the states that are stable or nearly so in a larger supercell, of 112 atoms whose images lie 13.2 Å apart, and corrected them likewise. That changed their energies by −0.01 eV at +2, −0.01 eV at +1, +0.02 eV at 0, +0.04 eV at −1 and +0.07 eV at −2. HSE06 wasn't run in that cell, and its energies at those charges are given the same changes.", "As the Fermi level rises through the gap, the defect's charge goes from +2 to 0, then −1, then −2. (+2/0) lies 1.58 eV above the valence-band top and 1.82 eV below the conduction-band bottom. It takes more than one electron at once (negative U), and there the charge +1 lies 0.38 eV higher. (0/−1) lies 3.15 eV above the valence-band top and 0.26 eV below the conduction-band bottom. (−1/−2) lies 3.19 eV above the valence-band top and 0.22 eV below the conduction-band bottom.", "Counting from the valence-band top, the study from r²SCAN's energies, in the same gap, has (+2/0) at 1.60 eV; (0/−1) at 3.00 eV; (−1/−2) at 3.05 eV.", "At a charge of +2, its 4 nearest Zn (at first 2.33 Å away) move about 0.55 Å outwards. At a charge of 0, its 4 nearest Zn (at first 2.33 Å away) move by up to 0.4 Å outwards and 0.6 Å inwards. At a charge of −1, with one unpaired electron and 62% of the atoms' spin on four Zn, its 4 nearest Zn (at first 2.33 Å away) move about 0.45 Å inwards. At a charge of −2, its 4 nearest Zn (at first 2.33 Å away) move about 0.45 Å inwards.", "The defect's own relaxation in HSE06 gained 0.02 eV at +2, 0.01 eV at +1, 0.04 eV at 0, 0.02 eV at −1 and 0.03 eV at −2.", "The following capture's numbers are only for information, and aren't settled, since one of its two states isn't counted as stable. At a charge of +1 the defect can capture a hole from the valence-band top, which frees 1.97 eV. The atoms then move, by 7.3 amu^½ Å in mass-weighted distance, and give 1.19 eV to phonons, so the emission peaks at 0.78 eV. Of that relaxation, 0.18 eV is the correction for the cell's size, mostly for the ions' polarisation beyond it. The motion and its forces are only those within the cell. By the forces that set off that motion, the phonons' mean energy is 18 meV, and so the Huang–Rhys factor is 67. That makes the band 0.34 eV wide at half its height in the cold, and 0.60 eV at 300 K. The two states' parabolas cross 0.13 eV up, which is the classical barrier to capture without light. Any error in HSE06's gap passes into these energies. This capture is at the level (+2/+1), 1.97 eV above the valence-band top and 1.44 eV below the conduction-band bottom. That isn't among the levels above, since the state at a charge of +1 misses being stable by 0.38 eV where it comes nearest. In that state, with one unpaired electron and 38% of the atoms' spin on two Zn, its 4 nearest Zn (at first 2.33 Å away) move by up to 0.3 Å outwards.", "That near the conduction-band bottom, and at so high a charge, (−1/−2) may not lie in the gap at all, given the error of the correction for the cell's size.", "The levels on the other site are only for information, and are from r²SCAN's energies in the first supercell, counted from HSE06's valence-band top. On S1 it costs 0.09 eV more in mid-gap, and has (+2/0) at 1.61 eV; (0/−1) at 2.85 eV; (−1/−2) at 2.93 eV.", "The charge −1 is stable by only 0.02 eV, which is within this method's error, so it may not be stable at all. HSE06 often makes so wide a gap too narrow, by a few tenths of an eV or, in the widest, by over 2 eV, so levels may lie further from one edge or both than is given, and one just inside the true gap may be missed.", "Another form of this crystal is 1 meV per atom lower, so this one may be unstable to a distortion that this supercell can't hold."]}, "run_times": {"this_property": ["Our DFT code, r²SCAN single point (8 atoms, 72 k-points): 7 s on 4 vCPUs (AMD EPYC).", "Our DFT code, HSE06 single point (8 atoms, 72 k-points): 16 s on 16 vCPUs (AMD EPYC).", "Our DFT code, r²SCAN single point with band energies (8 atoms, 192 k-points, bands at 4 k-points): 6 s on 4 vCPUs (AMD EPYC).", "Our DFT code, r²SCAN DFPT Γ-point phonons, permittivity and Born charges with their ground state (8 atoms, 147 k-points, further k-points of its own for the field's response): 23 s on 16 vCPUs (AMD EPYC).", "pydefect, finite-size charge corrections, 38 runs: 2 to 4 s each on 4 vCPUs, summing to 97 s.", "Its runs, timed or not, include those on the perfect crystal, and the semilocal search for the defect's structures."]}}